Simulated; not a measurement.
{"formula": "Hf3CoGa3", "space_group": "C2/m", "property": "orbital make-up of the electronic states", "method": {"name": "r²SCAN, with Löwdin's projections of the states", "program": "our DFT code", "known_error": "In our tests on 61 crystals, our DFT code and VASP agreed within 0.05 eV on a centre and 1 point on a share nine times in ten, but another choice of orbitals often changes a share by 10 to 60% of itself, and typically moves a centre by 0.1 eV, or by 0.3 for an early metal's d and 0.7 for a metal's p."}, "notes": ["Our DFT code projects the states on free atoms' orbitals, made orthogonal by Löwdin's method, and our own script averages over energy, so counts and shares are approximate.", "A shell's centre is the mean energy of the middle 80% of its filled states, over all its element's atoms, and its marks are the means around their 10% and 90% points. Its count includes its share of the bonds, so a formally empty shell has one too.", "Energies are from the Fermi level, and states are counted down to −12 eV, or −17 for Hf 5d, Ga 4s and Ga 4p. A shell may have gaps between its marks, so its centre is a mean and needn't be a level. Weight in a distant band can pull a mark far out, and the centre too.", "Densities of states are of both spins, and are converged to about 5%, except beside narrow peaks and in dips. Those at the Fermi level are averaged over about 0.1 eV, so beside a steep edge they take in its tail.", "The rest of the states lies in shells that aren't named, such as most elements' outer s, or in no orbital, as between the atoms. Most metals' empty p shells aren't projected on, so their neighbours' counts and shares take in part of that weight.", "These states are calculated without spin–orbit coupling, which would split Hf 5d.", "The remaining notes are on the crystal's structure and ground state.", "r²SCAN puts the magnetic metals Cr, Fe and Co too low in energy beside many of their compounds, so one that has been made can seem unstable, most of all where that element is among its competing phases.", "r²SCAN can give a metal moments that are too large, or that the real one lacks, and can choose the wrong order."], "structure": {"cell": {"a": 9.91, "b": 3.905, "c": 13.155, "beta": 108.98}, "sites": [["Hf", "4i", 0.0214, 0, 0.377], ["Hf", "4i", 0.108, 0, 0.9248], ["Hf", "4i", 0.2374, 0, 0.2351], ["Co", "4i", 0.2614, 0, 0.6165], ["Ga", "4i", 0.3591, 0, 0.462], ["Ga", "4i", 0.384, 0, 0.9238], ["Ga", "4i", 0.481, 0, 0.7705]], "relaxed_in": "r²SCAN", "starting_structure": "a calculated one from the Alexandria database"}, "values": {"filled_shells": {"Hf 5d": {"electrons_per_atom": 3.0, "centre_eV": -2.03, "lower_mark_eV": -6.0, "upper_mark_eV": -0.4}, "Co 3d": {"electrons_per_atom": 7.8, "centre_eV": -1.89, "lower_mark_eV": -3.2, "upper_mark_eV": -0.6}, "Ga 4s": {"electrons_per_atom": 1.1, "centre_eV": -6.95, "lower_mark_eV": -9.3, "upper_mark_eV": -3.0}, "Ga 4p": {"electrons_per_atom": 2.5, "centre_eV": -2.83, "lower_mark_eV": -6.8, "upper_mark_eV": -0.8}}, "states_at_the_fermi_level_per_eV_per_atom": 0.55, "mean_states_per_eV_per_atom_in_ranges_from_the_fermi_level": {"−1.5 to 0 eV": 0.89, "−0.3 to 0 eV": 0.59, "0 to 0.3 eV": 0.54, "0 to 1.5 eV": 0.5}, "shares_at_the_fermi_level_percent": {"Hf 5d": 59, "Co 3d": 22, "Ga 4p": 15, "Ga 4s": 1, "the rest": 4}, "states_at_the_fermi_level_per_eV_per_atom_of_its_element": {"Hf 5d": 0.75, "Co 3d": 0.85, "Ga 4s": 0.013, "Ga 4p": 0.19}}, "ground_state": {"method": "r²SCAN", "program": "our DFT code", "energy_above_hull_meV_per_atom": 46, "magnetic_order": "antiferromagnetic"}, "notes_on_the_results": {"notes": ["Within 1.5 eV of the Fermi level the density of states, per eV and atom and averaged over about 0.1 eV, is highest (1.24) at −1.45 eV. It stays above half of that from −2.93 to −0.23 eV, which reaches beyond those 1.5 eV. Within 1.5 eV of the Fermi level it is lowest (0.41) at +1.30 eV."]}, "run_times": {"this_property": ["Our DFT code, r²SCAN single point with density of states (28 atoms, 105 k-points, 702-point k-mesh for the density of states, spin-polarised): 15 min on 16 vCPUs (Intel Xeon)."]}}